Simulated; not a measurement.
{"formula": "K3SmGa3B12S12I", "space_group": "P6_322", "property": "Bader charges", "method": {"name": "r²SCAN, with Bader's analysis of the density", "program": "our DFT code", "known_error": "In our tests on ten compounds of lanthanides with 4f in the core, our DFT code's charge on the lanthanide was 0.03 to 0.08 e higher than VASP's, and no other element's differed by more."}, "notes": ["Sites are numbered by element in the order of the structure's list, and are given only where an element's atoms differ by 0.05 e or more.", "A Bader charge is not an oxidation state: in a salt it's usually smaller, and in an alloy it also counts how the atoms share the space.", "Our own script averages the atoms' charges, and gives any maximum of the density on a bond between two like atoms of a non-metal or metalloid to those atoms.", "The values leave out spin–orbit coupling.", "The remaining notes are on the crystal's structure and ground state.", "Sm is calculated as trivalent, with its 4f electrons held in the core, so their moment and levels are left out. Its PAW file is pslibrary's, regenerated with an added f projector that was set by agreement with VASP.", "Sm's empty 4f level may really lie below the conduction band, and narrow the gap.", "The gap in r²SCAN is usually too narrow, unless a real 4f level lies inside it.", "The ground state's values with spin–orbit coupling are our DFT code's without it, plus the changes that VASP finds in r²SCAN, since our DFT code can't add it with our PAW files that hold 4f electrons in the core."], "structure": {"cell": {"a": 12.94, "c": 9.311}, "sites": [["K", "6g", 0.782, 0, 0], ["Sm", "2c", "1/3", "2/3", 0.25], ["Ga", "6g", 0.4601, 0, 0], ["B", "12i", 0.2047, 0.5365, 0.7842], ["B", "12i", 0.2527, 0.5889, 0.6064], ["S", "12i", 0.0671, 0.3936, 0.8212], ["S", "12i", 0.1589, 0.5072, 0.447], ["I", "2b", 0, 0, 0.25]], "relaxed_in": "r²SCAN", "starting_structure": "a measured one from the Crystallography Open Database"}, "values": {"mean_charges_e": {"K": 0.87, "Sm": 2.04, "Ga": 1.32, "B": 0.47, "S": -1.12, "I": -0.85}, "charges_of_unlike_sites_e": {"B1": 0.53, "B2": 0.41, "S1": -1.09, "S2": -1.15}, "mean_basin_volumes_Å3": {"K": 24.2, "Sm": 18.8, "Ga": 12.5, "B": 5.8, "S": 31.6, "I": 66.1}}, "ground_state": {"method": "r²SCAN", "program": "our DFT code", "energy_above_hull_meV_per_atom": 0, "magnetic_order_without_4f_moments": "none"}, "notes_on_the_results": {"notes": ["The basins leave out 4% of the cell, where the density is under 0.001 electrons per bohr³."]}, "run_times": {"this_property": ["Our DFT code, r²SCAN single point with Bader charges (64 atoms, 36 k-points): 75 s on 16 vCPUs (AMD EPYC)."]}}